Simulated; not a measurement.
{"formula": "GdV2Al20", "space_group": "Fd-3m", "property": "magnetic ground state among collinear orders", "method": {"name": "r²SCAN", "program": "dft", "known_error": "On compounds whose moments are Gd's in our tests, it told rightly whether a magnet has a net moment or is an antiferromagnet in 74 of 88, and gave a net moment to 14 of the 68 antiferromagnets. Its competing phases and elements may have used any of our builds. Put on one zero, their energies agreed within 0.13 meV per atom in nine of ten, but about one magnetic run in fifty ended in another state."}, "notes": ["The moments are spins alone, and a site's is that within a sphere whose radius is about 0.4 of its atom's shortest bond.", "r²SCAN can choose the wrong magnetic order in a metal."], "caution": "Some of these results are doubtful; see the notes after them.", "values": {"magnetic_order": "antiferromagnetic", "kind_of_order_is_decided_in_this_method": false, "net_moment_μB_per_formula_unit": 0.0, "site_moments_μB": {"Gd": [7.06, -7.06]}, "list_of_orders": [{"order": "the ground state's order (spins opposed in half of the Gd–Gd pairs at 6.24 Å)", "energy_meV_per_magnetic_atom": -1.5}, {"order": "parallel spins", "energy_meV_per_magnetic_atom": 0}, {"order": "spins opposed in 3/4 of the Gd–Gd pairs at 6.24 Å", "energy_meV_per_magnetic_atom": 0.3}, {"order": "spins opposed in all of the Gd–Gd pairs at 6.24 Å", "energy_meV_per_magnetic_atom": 0.6}]}, "structure": {"origin_choice": 2, "cell": {"a": 14.405}, "sites": [["Gd", "8a", 0.125, 0.125, 0.125], ["V", "16d", 0.5, 0.5, 0.5], ["Al", "16c", 0, 0, 0], ["Al", "48f", 0.4869, 0.125, 0.125], ["Al", "96g", 0.0588, 0.0588, 0.3257]], "relaxed_in": "r²SCAN", "starting_structure": "a calculated one from the Open Quantum Materials Database"}, "ground_state": {"method": "r²SCAN", "program": "dft", "energy_above_hull_meV_per_atom": 0}, "notes_on_the_results": {"notes": ["By their coarse meshes of k-points, the list's energies can be several meV off.", "The magnetic order is undecided, since the lowest states are too close to rank with confidence. One of them has a net moment of 7.0 μB per formula unit, and the values are for another. Spins are opposed in half of the Gd–Gd pairs at 6.24 Å. The spins form alternating (110) layers, 5.1 Å apart. With its spins parallel, the net moment is 7.04 μB per formula unit, which counts the spin outside the spheres too.", "This is the lowest state found from five collinear starts. The list's distances and energies, per Gd, are from rougher runs with fewer k-points, on the structure relaxed from parallel spins. With the full k-points, and relaxed only where that promised a gain, this state lies 1.2 meV per Gd below parallel spins. Relaxing this order promised next to no gain, so its structure is the one to which the parallel start relaxed. The list leaves out further states, from +0.6 up."]}}